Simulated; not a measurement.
{"formula": "Y5Ir2", "space_group": "C2/c", "property": "plasma frequency and Fermi velocity", "method": {"name": "r²SCAN", "program": "The DFT code and BoltzTraP2 26.3.1", "known_error": "In our tests on 28 metals, its plasma frequencies missed the measured ones by 13% in the median and were mostly too high, most of all in the magnets Fe and FeSn, at 1.7 and 2.6 times the measured."}, "notes": ["BoltzTraP2 interpolated the bands from 9929 irreducible k-points. The sums over the Fermi surface are at 300 K, without spin–orbit coupling. The plasma frequency is Drude's, unscreened. All electrons are taken to have one mean free path λ, which isn't calculated. Correlations that make electrons heavier are left out."], "structure": {"cell": {"a": 15.762, "b": 6.543, "c": 7.217, "beta": 96.72}, "sites": [["Y", "4e", 0, 0.0694, 0.25], ["Y", "8f", 0.092, 0.3832, 0.9158], ["Y", "8f", 0.2192, 0.0652, 0.3204], ["Ir", "8f", 0.1094, 0.2179, 0.5738]], "relaxed_in": "r²SCAN", "starting_structure": "a calculated one from the Materials Project"}, "values": {"plasma_frequency_eV": 1.81, "rms_fermi_velocity_1e5_m_per_s": 1.93, "resistivity_times_mean_free_path_1e-16_ohm_m2": 31.7, "lowest_plasma_frequency_eV": 1.54, "highest_plasma_frequency_eV": 2.12, "resistivity_times_mean_free_path_along_best_axis_1e-16_ohm_m2": 24.4, "resistivity_times_mean_free_path_along_worst_axis_1e-16_ohm_m2": 40.8}, "ground_state": {"method": "r²SCAN", "program": "dft", "energy_above_hull_meV_per_atom": 0, "magnetic_order": "none"}, "notes_on_the_results": {"notes": ["The plasma frequency is 2.12 eV at 8° from the normal to the ab plane, 1.72 along b and 1.54 at 8° from a, with a root mean square of 1.81.", "The resistivity times λ is 24.4 × 10⁻¹⁶ Ω m² at 11° from the normal to the ab plane, 34.3 along b and 40.8 at 11° from a, with a harmonic mean of 31.7."]}, "run_times": {"this_property": ["r²SCAN single point with band energies, 24 runs (14 atoms, 120 k-points): from 9 s (bands at 58 k-points) to 65 s (bands at 850 k-points) on 16 vCPUs, summing to 19 min.", "BoltzTraP2, band interpolation and Boltzmann transport, 4 runs (14 atoms, 10 bands): from 3 s (58 irreducible k-points) to 9 s (1,214 irreducible k-points) on 4 vCPUs (AMD EPYC), summing to 20 s.", "BoltzTraP2, band interpolation and Boltzmann transport, 2 runs (14 atoms, 10 bands): 29 s (3,400 irreducible k-points) and 5.1 min (9,929 irreducible k-points) on 32 vCPUs (AMD EPYC).", "Together these used 8.1 vCPU-hours."]}}